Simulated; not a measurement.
{"formula": "Ti4AgIn5", "space_group": "P4/mmm", "property": "electric field gradients and quadrupole couplings", "method": {"name": "r²SCAN", "program": "dft", "known_error": "In our tests on 74 crystals, none a known magnet or with a U, 83 quadrupole couplings lay typically 10% from the measured ones, but small ones can be far off, and in four salts with nearly degenerate d orbitals Fe's Mössbauer splittings were mostly 1.6 to 3 times too large."}, "notes": ["The gradients are for atoms at rest. Vzz is the tensor's principal value of largest size. A coupling is the size of eQVzz/h, for the isotope's tabulated quadrupole moment Q (Stone, IAEA, INDC(NDS)-0833, 2021). A site's number counts its element's sites in the structure's order.", "Spin–orbit coupling is left out, which can move the gradients at and beside In. In our tests it moved some heavy elements' by next to nothing, and Bi's in Bi₂Se₃ by over half.", "The gradients are those of the magnetic state, whose order, uneven filling of the orbitals or slight distortion can give a site a gradient or an asymmetry that the structure's symmetry forbids. Where it makes a site's atoms differ, the largest is given. An NQR line leaves out the hyperfine field of that order, which would split it."], "caution": "Some of these results are doubtful; see the notes after them.", "values": {"sites": {"Ti1": {"Vzz_1e21_V_per_m2": 3.03, "asymmetry": 0.0, "isotope": "49Ti", "quadrupole_coupling_size_MHz": 18.1, "highest_NQR_line_MHz": 3.88}, "Ti2": {"Vzz_1e21_V_per_m2": 3.17, "asymmetry": 0.0, "isotope": "49Ti", "quadrupole_coupling_size_MHz": 18.9, "highest_NQR_line_MHz": 4.06}, "Ag": {"Vzz_1e21_V_per_m2": 1.48, "asymmetry": 0.0}, "In1": {"Vzz_1e21_V_per_m2": -13.2, "asymmetry": 0.0, "Vzz_axis": "along c", "isotope": "115In", "quadrupole_coupling_size_MHz": 247, "highest_NQR_line_MHz": 41.2}, "In2": {"Vzz_1e21_V_per_m2": -2.03, "asymmetry": 0.0, "Vzz_axis": "along c", "isotope": "115In", "quadrupole_coupling_size_MHz": 37.8, "highest_NQR_line_MHz": 6.31}, "In3": {"Vzz_1e21_V_per_m2": -13.0, "asymmetry": 0.0, "Vzz_axis": "along c", "isotope": "115In", "quadrupole_coupling_size_MHz": 243, "highest_NQR_line_MHz": 40.5}}}, "structure": {"cell": {"a": 3.004, "c": 21.314}, "sites": [["Ti", "2g", 0, 0, 0.1996], ["Ti", "2g", 0, 0, 0.3994], ["Ag", "1a", 0, 0, 0], ["In", "1d", 0.5, 0.5, 0.5], ["In", "2h", 0.5, 0.5, 0.101], ["In", "2h", 0.5, 0.5, 0.2998]], "relaxed_in": "r²SCAN", "starting_structure": "a calculated one from the Alexandria database"}, "ground_state": {"method": "r²SCAN", "program": "dft", "energy_above_hull_meV_per_atom": 27, "magnetic_order": "antiferromagnetic"}, "repeats": [{"of": "a calculation of field gradients", "report": ["It gave no result. The electrons did not reach self-consistency."]}], "notes_on_the_results": {"notes": ["By Löwdin's projections, In1's p orbital along the axis of Vzz holds 1.03 electrons, and the two across it 0.76 each on average; In2's p orbital along the axis of Vzz holds 0.94 electrons, and the two across it 0.78 each on average; In3's p orbital along the axis of Vzz holds 1.02 electrons, and the two across it 0.76 each on average. These counts move charge from anions to cations, so they compare only between sites with like neighbours, and to about 0.03 electron. In our tests such counts followed large changes of a gradient, but not always those of about 10%.", "At Ti1, Ti2 and Ag, a coarser mesh of k-points may change the gradient by up to a quarter, or by 0.04 × 10²¹ V/m² where it is small.", "The remaining notes are on the crystal's structure and ground state.", "Only some starts reach its moments, and DFT often gives such a metal moments that the real one lacks, so this one's may not be real."]}, "run_times": {"this_property": ["r²SCAN single point with electric field gradients, 2 runs (20 atoms, spin-polarised): 60 s (256 k-points) and 81 s (484 k-points) on 16 vCPUs (AMD EPYC).", "r²SCAN single point (20 atoms, 256 k-points, spin-polarised): 96 s on 16 vCPUs (AMD EPYC).", "Together these used 63 vCPU-minutes."]}}